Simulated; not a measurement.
{"material": "amorphous Ag₂₁Te₇₉", "family": "selector and phase-change alloys", "design": {"base": "Te", "second": "Ag", "second_percent": 21, "third": null, "third_percent": 0, "fourth": null, "fourth_percent": 0}, "nominal_atomic_percent": {"Ag": 21.0, "Te": 79.0}, "method": "One cell of this glass, which learned potentials quenched from the melt and DFT then relaxed. One cell's values scatter about the glass's. The melts were cooled under a load, which was chosen to bring six trial glasses near their measured densities. So fast a quench leaves more disorder than a real glass has, and the composition may really crystallise or unmix. VASP then calculated the cells in r²SCAN+rVV10 at one k-point, without spin. A learned potential proposes how the ions follow a strain or a field, and directions in which it slides are pinned. That can leave one cell's modulus a fifth too high. The moduli are Voigt's averages, an upper bound. Neighbours are counted within 0.4 Å of the sum of their covalent radii but not across four-membered rings, and their means are over the atoms. The mean bond length averages each kind of bond's median. The formation energy is from the elements' crystals and molecules, with no correction. The electrons' responses are plain r²SCAN's. The spectrum is of independent electrons on a finer mesh, with the empty bands raised by HSE06's shift. Tauc's line is fitted where α is 100,000 to 400,000 per cm. The index is at 1550 nm, from that spectrum alone. The index leaves out the defects' absorption, below the Tauc gap or under 0.25 eV in r²SCAN. A nearly gapless cell's index can be a fifth from the others'.", "check_against_measurements": {"summary": "Against measurements on chalcogenide films and glasses, this method's mean error, and its root-mean-square error in a change, were: density 3% low and 4% (32 cases, and 1 with no value); Young's modulus 14% low and 20% (32 cases); index 7% high and 11% (18 cases); dielectric constant κ 4% high and 24% (8 cases, and 2 with no value); Tauc gap 22% low and 29% (27 cases). Over amorphous materials of all sorts, they were 1% high and 2% for 50 bond lengths, and 1% high and 13% for 53 coordination numbers. Between like materials the Tauc gap did no better than predicting no change. There were too few cases to judge dielectric constant κ. No formation energy or thermal conductivity was compared.", "properties": {"density": {"bar": "met", "least_change_taken_as_resolved": "10%"}, "Young's modulus": {"bar": "missed, with an error in a change of 20%, against a bar of 13% and 44% for predicting no change", "least_change_taken_as_resolved": "22%"}, "refractive index": {"bar": "missed, with an error in a change of 11%, against a bar of 3.5% and 22% for predicting no change", "least_change_taken_as_resolved": "13%"}, "mean bond length": {"bar": "missed, with an error in a change of 2.7% among films, against a bar of 2% and 22% for predicting no change", "least_change_taken_as_resolved": "4%"}, "mean coordination number": {"bar": "missed, with an error in a change of 13% (15% among films), against a bar of 10% and 69% for predicting no change", "least_change_taken_as_resolved": "17%"}}, "failed": {"Tauc gap, between like materials": "an error in a change of 29%, against a bar of 9% and 24% for predicting no change"}}, "atoms_in_the_cell": {"Ag": 20, "Te": 77}, "density_g_per_cm3": 6.444, "youngs_modulus_gpa": 27.592, "mean_coordination": 3.546, "mean_bond_length_angstrom": 2.86, "formation_energy_ev_per_atom": 0.067, "refractive_index": 5.056, "bulk_modulus_gpa": 26.327, "shear_modulus_gpa": 10.41, "hse06_gap_between_levels_at_gamma_ev": 0.283, "failures": ["It gave no response to a field. Its gap in r²SCAN is under 0.25 eV, which is too narrow for a finite field."], "structure_from_the_learned_potential": {"cubic_cell_side_angstrom": 14.368, "positions_angstrom": {"Ag": [[14.307, 2.43, 5.896], [7.513, 8.079, 7.922], [12.131, 5.982, 10.303], [13.127, 1.033, 3.653], [3.626, 4.799, 12.513], [9.54, 13.6, 2.582], [1.774, 6.959, 3.78], [14.29, 12.382, 3.373], [5.07, 3.342, 8.368], [6.113, 12.892, 8.705], [11.95, 13.617, 13.311], [8.828, 7.404, 11.931], [13.873, 11.138, 0.563], [0.637, 5.209, 5.804], [2.528, 8.981, 13.621], [4.921, 10.422, 7.376], [7.026, 0.296, 10.928], [8.614, 2.729, 5.089], [10.857, 13.432, 9.176], [5.477, 0.082, 13.446]], "Te": [[4.9, 7.426, 13.381], [6.392, 1.66, 6.603], [9.365, 11.292, 10.331], [12.568, 9.236, 13.224], [7.527, 5.225, 10.642], [10.567, 6.178, 13.681], [7.662, 11.597, 4.602], [3.652, 6.834, 5.849], [10.554, 0.708, 4.688], [7.616, 8.408, 4.875], [2.924, 0.846, 3.087], [5.071, 6.679, 1.814], [13.633, 7.571, 5.206], [7.742, 11.322, 1.791], [7.729, 8.448, 1.758], [14.073, 9.002, 7.559], [11.586, 4.044, 12.212], [13.606, 7.023, 2.017], [13.661, 12.48, 9.429], [0.03, 12.756, 12.187], [4.186, 3.028, 4.506], [3.719, 5.366, 9.769], [10.752, 2.789, 1.359], [13.546, 3.902, 3.614], [5.588, 7.507, 10.196], [1.083, 3.582, 10.097], [0.52, 9.769, 11.667], [9.455, 2.558, 11.064], [9.454, 3.984, 7.544], [10.897, 4.587, 4.022], [1.525, 13.134, 0.977], [11.773, 11.994, 2.26], [3.531, 9.592, 9.713], [0.546, 0.767, 9.134], [12.097, 2.251, 7.618], [10.748, 12.856, 6.392], [8.212, 0.458, 8.46], [3.06, 14.007, 9.536], [7.209, 9.103, 13.32], [1.091, 9.092, 1.688], [11.693, 0.893, 11.051], [8.691, 4.563, 0.818], [2.285, 11.537, 6.928], [9.51, 0.563, 14.25], [6.951, 5.419, 7.334], [11.018, 6.089, 6.39], [10.533, 11.171, 13.032], [1.573, 6.058, 13.727], [13.475, 12.271, 6.268], [2.552, 3.377, 6.704], [11.442, 9.839, 9.067], [4.761, 1.812, 10.753], [5.453, 11.314, 10.96], [11.127, 9.948, 3.985], [5.165, 13.061, 3.983], [1.913, 10.45, 4.343], [1.761, 7.198, 8.429], [13.468, 4.56, 8.285], [4.343, 2.237, 0.381], [10.957, 8.053, 1.998], [13.493, 0.613, 0.92], [3.786, 11.145, 0.776], [10.024, 7.466, 9.4], [7.791, 12.918, 12.871], [4.293, 13.712, 6.657], [0.177, 3.145, 0.097], [6.137, 3.665, 12.642], [7.191, 5.607, 4.513], [7.133, 0.243, 1.618], [3.586, 12.504, 12.689], [2.218, 2.107, 12.9], [4.726, 9.209, 4.839], [7.708, 10.782, 7.76], [2.675, 5.132, 1.862], [7.002, 2.771, 2.726], [0.298, 6.909, 10.982], [0.966, 0.013, 5.057]]}}, "structure_relaxed_by_dft": {"cubic_cell_side_angstrom": 14.562, "positions_angstrom": {"Ag": [[0.228, 1.985, 6.321], [7.562, 8.236, 8.0], [12.392, 6.513, 10.319], [13.338, 0.949, 3.982], [3.678, 4.789, 12.705], [9.529, 13.547, 2.939], [1.787, 6.599, 3.722], [14.143, 12.745, 3.479], [5.137, 3.477, 8.324], [6.178, 12.892, 8.714], [11.91, 13.889, 13.69], [8.817, 7.808, 12.084], [14.088, 11.039, 0.942], [0.727, 5.248, 6.063], [2.318, 8.87, 14.037], [5.216, 10.319, 7.444], [6.618, 14.515, 11.073], [8.947, 2.823, 5.134], [11.034, 14.039, 9.4], [5.358, 14.227, 13.63]], "Te": [[4.833, 7.494, 13.571], [6.822, 1.679, 6.908], [9.653, 11.663, 10.587], [12.858, 9.48, 13.413], [7.575, 5.483, 10.838], [10.494, 6.536, 13.888], [8.04, 11.588, 4.755], [3.665, 6.881, 5.751], [10.709, 0.643, 4.798], [7.559, 8.38, 4.987], [3.175, 0.843, 2.814], [5.006, 6.677, 1.765], [13.8, 7.671, 5.332], [7.7, 11.358, 1.897], [7.669, 8.484, 1.933], [14.314, 9.224, 7.58], [11.867, 4.701, 12.387], [13.539, 6.869, 2.178], [13.671, 12.963, 9.47], [14.213, 13.264, 12.187], [4.389, 3.073, 4.326], [3.755, 5.511, 9.865], [10.998, 2.921, 1.218], [14.172, 3.664, 3.96], [5.579, 7.744, 10.251], [1.018, 3.844, 10.213], [0.572, 9.961, 11.859], [9.883, 3.074, 11.308], [9.711, 3.933, 7.635], [11.503, 4.433, 4.055], [1.482, 13.047, 0.859], [11.77, 11.972, 2.28], [3.487, 9.791, 9.547], [0.527, 1.077, 9.129], [12.325, 2.303, 7.704], [10.766, 13.171, 6.703], [8.35, 0.598, 9.014], [2.91, 14.255, 9.597], [7.083, 9.267, 13.622], [0.98, 8.854, 1.962], [11.932, 1.114, 11.461], [8.838, 4.625, 0.913], [2.205, 12.353, 6.649], [9.561, 0.86, 14.097], [7.23, 5.463, 7.586], [11.372, 6.093, 6.395], [10.749, 11.338, 13.267], [1.536, 6.086, 13.794], [13.247, 11.98, 6.251], [2.825, 3.394, 6.609], [11.568, 10.111, 9.274], [4.687, 1.839, 10.66], [5.302, 11.546, 11.006], [11.395, 9.973, 4.198], [5.661, 13.075, 4.21], [1.816, 10.566, 4.417], [1.965, 7.309, 8.221], [13.54, 4.768, 8.329], [4.466, 1.907, 0.324], [10.941, 8.068, 2.198], [13.611, 0.468, 1.155], [3.693, 11.151, 0.449], [10.065, 7.772, 9.576], [7.877, 13.15, 13.089], [4.764, 14.125, 6.673], [0.143, 2.876, 0.122], [6.199, 3.68, 12.522], [7.428, 5.535, 4.751], [7.549, 0.32, 1.566], [3.244, 12.656, 12.657], [2.282, 2.115, 13.075], [4.518, 9.428, 4.899], [7.919, 10.96, 7.86], [2.697, 4.999, 1.621], [7.347, 2.779, 2.854], [0.446, 7.204, 10.96], [1.341, 14.422, 4.911]]}}, "run_times": ["melt and quench on the learned potential PET-MAD-S 1.6 (with VASP's single points, to correct its pressure), 6 runs (97 to 104 atoms): 4,708 to 5,902 s each on 4 vCPUs (AMD EPYC).", "r²SCAN+rVV10 relaxation in VASP, 6 runs (97 to 104 atoms): 1,238 to 3,081 s each on 16 vCPUs (AMD EPYC).", "a step, with no result, 4 runs: 96 to 354 s each on 16 vCPUs (AMD EPYC).", "r²SCAN+rVV10 elastic constants in VASP, 5 runs (97 to 104 atoms): 1,398 to 2,462 s each on 16 vCPUs (AMD EPYC, Intel Xeon).", "HSE06 levels in VASP, 4 runs (97 to 104 atoms): 287 to 372 s each on 16 vCPUs (AMD EPYC).", "r²SCAN optical spectrum in VASP, 4 runs (97 to 104 atoms): 992 to 1,500 s each on 16 vCPUs (AMD EPYC).", "r²SCAN+rVV10 elastic constants in VASP, with no result: 298 s on 16 vCPUs (AMD EPYC)."]}